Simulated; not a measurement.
{"material": "amorphous Si₃₆Hf₃₄La₃₀ oxide", "family": "amorphous high-κ oxides", "design": {"base": "Hf", "second": "Si", "second_percent": 36, "third": "La", "third_percent": 30, "fourth": null, "fourth_percent": 0, "nitrogen": 0}, "nominal_atomic_percent": {"Hf": 11.93, "La": 10.53, "O": 64.91, "Si": 12.63}, "method": "One cell of this glass, which learned potentials quenched from the melt and DFT then relaxed. One cell's values scatter about the glass's. Springs kept the hot anions from pairing. So fast a quench leaves more disorder than a real glass has, and the composition may really crystallise or unmix. VASP then calculated the cells in r²SCAN+rVV10 at one k-point, without spin. A cell counts as relaxed if no force is over 0.15 eV/Å. A learned potential proposes how the ions follow a strain or a field, and directions in which it slides are pinned. That can leave one cell's modulus a fifth too high. The moduli are Voigt's averages, an upper bound. Neighbours are counted within 1.32 times the cation's usual distance to its three nearest anions, and their means are over the cations. The mean bond length averages each kind of bond's median. The formation energy is from the elements' crystals and molecules, whose runs had their own cutoff and k-meshes, with no correction. The electrons' responses are plain r²SCAN's. The spectrum is of independent electrons on a finer mesh, with the empty bands raised by HSE06's shift. Tauc's line is fitted where α is 30,000 to 200,000 per cm, and no gap is given where it ends well below the cells' lowest transitions. The index is at 633 nm, from ε∞ in a finite field, with that spectrum's dispersion.", "check_against_measurements": {"summary": "Against measurements on dense films and bulk glasses of oxides and oxynitrides, this method's mean error, and its root-mean-square error in a change, were: density 1% low and 5% (45 cases); Young's modulus 18% low and 21% (29 cases); index 1% high and 3% (34 cases); dielectric constant κ 3% low and 37% (76 cases); Tauc gap 13% low and 23% (31 cases, and 1 with no value). Over amorphous materials of all sorts, they were 1% high and 2% for 50 bond lengths, and 1% high and 13% for 53 coordination numbers. No formation energy or thermal conductivity was compared.", "properties": {"density": {"bar": "met", "least_change_taken_as_resolved": "12%"}, "Young's modulus": {"bar": "missed, with an error in a change of 21% (23% among films), against a bar of 11% and 64% for predicting no change", "least_change_taken_as_resolved": "26%"}, "refractive index": {"bar": "missed, with an error in a change of 4.1% among films, against a bar of 3.5% and 19% for predicting no change", "least_change_taken_as_resolved": "7%"}, "dielectric constant κ": {"bar": "missed, with an error in a change of 37% (45% among films), against a bar of 15% and 90% for predicting no change", "least_change_taken_as_resolved": "57%"}, "Tauc gap": {"bar": "missed, with an error in a change of 23%, against a bar of 9% and 39% for predicting no change", "least_change_taken_as_resolved": "26%"}, "mean bond length": {"bar": "missed, with an error in a change of 2.7% among films, against a bar of 2% and 22% for predicting no change", "least_change_taken_as_resolved": "4%"}, "mean coordination number": {"bar": "missed, with an error in a change of 13% (15% among films), against a bar of 10% and 69% for predicting no change", "least_change_taken_as_resolved": "17%"}}}, "atoms_in_the_cell": {"Hf": 12, "La": 10, "O": 65, "Si": 13}, "density_g_per_cm3": 5.827, "youngs_modulus_gpa": 89.153, "mean_coordination": 5.714, "mean_bond_length_angstrom": 2.132, "formation_energy_ev_per_atom": -3.477, "static_dielectric_constant": 13.39, "refractive_index": 1.848, "tauc_gap_ev": 6.132, "bulk_modulus_gpa": 83.676, "shear_modulus_gpa": 33.708, "electronic_dielectric_constant": 3.342, "hse06_gap_between_levels_at_gamma_ev": 5.441, "failures": [], "structure_from_the_learned_potential": {"cubic_cell_side_angstrom": 11.234, "positions_angstrom": {"Hf": [[1.581, 4.555, 10.722], [7.49, 10.425, 0.841], [1.207, 10.453, 0.259], [8.176, 2.414, 0.241], [10.679, 8.577, 5.436], [11.013, 1.654, 9.019], [9.105, 1.09, 6.181], [10.582, 7.954, 10.802], [10.34, 0.222, 3.45], [7.073, 7.779, 10.418], [5.722, 1.93, 2.436], [9.503, 8.506, 2.432]], "La": [[6.616, 10.382, 4.35], [0.141, 5.401, 2.517], [5.318, 5.421, 4.743], [4.225, 1.573, 10.412], [9.328, 5.328, 5.586], [2.831, 9.919, 8.379], [4.714, 1.379, 6.312], [7.053, 10.521, 8.401], [2.501, 10.096, 3.827], [3.258, 7.635, 0.499]], "O": [[2.863, 10.968, 10.41], [8.219, 0.474, 10.841], [5.84, 7.131, 0.637], [4.944, 5.666, 8.218], [6.829, 3.768, 8.567], [9.08, 7.862, 6.557], [6.346, 9.636, 10.568], [2.43, 9.56, 1.577], [9.545, 10.473, 5.262], [8.75, 10.512, 2.543], [4.311, 3.053, 8.706], [1.828, 5.985, 0.98], [10.728, 9.545, 0.85], [7.199, 0.662, 6.513], [3.684, 1.678, 2.089], [7.428, 3.132, 2.106], [0.901, 0.507, 4.737], [0.203, 1.146, 10.966], [4.887, 0.098, 8.377], [8.9, 4.246, 11.069], [1.759, 8.118, 5.03], [6.907, 5.737, 2.543], [5.189, 3.783, 6.411], [0.195, 4.314, 4.757], [9.551, 11.231, 7.972], [2.826, 7.094, 7.261], [0.005, 1.695, 6.935], [9.264, 4.857, 8.49], [0.454, 3.447, 1.028], [4.732, 3.844, 2.771], [11.082, 5.742, 10.288], [1.285, 8.597, 10.463], [5.972, 1.465, 4.274], [8.752, 3.087, 6.757], [6.077, 11.179, 2.022], [2.194, 2.705, 5.629], [4.814, 7.288, 3.035], [8.8, 6.714, 10.225], [10.299, 7.037, 1.364], [9.655, 1.816, 1.56], [0.696, 0.754, 2.083], [2.506, 5.425, 5.293], [6.737, 9.148, 6.324], [0.946, 3.154, 9.371], [2.437, 0.533, 6.916], [2.733, 5.75, 9.615], [9.825, 7.279, 4.044], [9.324, 4.731, 3.091], [7.113, 7.917, 8.43], [8.435, 8.636, 0.441], [7.275, 8.347, 2.711], [0.231, 6.637, 6.296], [4.108, 7.942, 9.371], [9.048, 2.381, 9.281], [2.196, 3.807, 3.205], [4.362, 10.592, 4.944], [7.002, 6.435, 6.101], [0.55, 10.925, 9.114], [0.303, 9.434, 7.109], [7.292, 4.26, 4.543], [11.073, 9.454, 3.534], [9.493, 1.709, 4.379], [6.184, 2.101, 0.249], [9.87, 9.0, 9.223], [3.104, 3.592, 0.536]], "Si": [[10.648, 10.045, 8.304], [1.335, 1.325, 6.057], [1.748, 4.022, 4.791], [7.47, 7.8, 6.82], [3.659, 6.593, 8.606], [8.393, 3.494, 8.253], [3.344, 3.287, 2.126], [11.213, 1.913, 1.148], [6.215, 7.183, 2.254], [7.777, 4.42, 3.022], [1.799, 6.803, 5.993], [5.298, 4.082, 7.99], [9.534, 5.304, 10.049]]}}, "structure_relaxed_by_dft": {"cubic_cell_side_angstrom": 11.204, "positions_angstrom": {"Hf": [[1.579, 4.563, 10.696], [7.477, 10.409, 0.824], [1.191, 10.441, 0.256], [8.181, 2.395, 0.232], [10.648, 8.56, 5.414], [10.967, 1.658, 9.006], [9.072, 1.098, 6.153], [10.554, 7.944, 10.759], [10.301, 0.235, 3.421], [7.043, 7.758, 10.395], [5.707, 1.903, 2.418], [9.47, 8.477, 2.421]], "La": [[6.627, 10.343, 4.33], [0.135, 5.417, 2.536], [5.307, 5.4, 4.733], [4.207, 1.562, 10.378], [9.31, 5.317, 5.588], [2.809, 9.879, 8.363], [4.704, 1.359, 6.293], [7.035, 10.484, 8.371], [2.485, 10.093, 3.813], [3.252, 7.626, 0.494]], "O": [[2.848, 10.942, 10.385], [8.276, 0.461, 10.81], [5.815, 7.117, 0.645], [4.931, 5.663, 8.172], [6.796, 3.773, 8.551], [9.06, 7.843, 6.526], [6.339, 9.625, 10.528], [2.418, 9.53, 1.572], [9.496, 10.449, 5.236], [8.713, 10.48, 2.529], [4.269, 3.06, 8.69], [1.824, 5.985, 0.992], [10.688, 9.527, 0.841], [7.165, 0.658, 6.489], [3.667, 1.667, 2.067], [7.413, 3.091, 2.094], [0.872, 0.526, 4.715], [0.227, 1.168, 10.939], [4.864, 0.091, 8.36], [8.914, 4.229, 11.048], [1.75, 8.087, 5.002], [6.908, 5.691, 2.513], [5.17, 3.755, 6.386], [0.195, 4.302, 4.772], [9.515, 0.013, 7.945], [2.812, 7.11, 7.26], [11.203, 1.704, 6.925], [9.238, 4.857, 8.461], [0.462, 3.461, 1.034], [4.734, 3.83, 2.754], [11.067, 5.752, 10.252], [1.281, 8.593, 10.408], [5.955, 1.449, 4.256], [8.713, 3.081, 6.739], [6.048, 11.124, 2.014], [2.2, 2.695, 5.629], [4.813, 7.243, 3.057], [8.769, 6.698, 10.209], [10.268, 7.02, 1.346], [9.651, 1.798, 1.572], [0.718, 0.751, 2.078], [2.509, 5.414, 5.301], [6.712, 9.112, 6.301], [0.909, 3.18, 9.345], [2.418, 0.501, 6.881], [2.749, 5.761, 9.615], [9.83, 7.242, 4.024], [9.314, 4.682, 3.086], [7.105, 7.891, 8.411], [8.4, 8.611, 0.449], [7.271, 8.294, 2.729], [0.227, 6.626, 6.313], [4.138, 7.939, 9.351], [9.004, 2.379, 9.263], [2.198, 3.795, 3.206], [4.351, 10.549, 4.924], [6.988, 6.392, 6.098], [0.531, 10.901, 9.104], [0.295, 9.422, 7.086], [7.269, 4.227, 4.534], [11.036, 9.44, 3.518], [9.44, 1.715, 4.348], [6.194, 2.038, 0.231], [9.809, 8.983, 9.194], [3.099, 3.596, 0.528]], "Si": [[10.605, 10.027, 8.283], [1.32, 1.324, 6.044], [1.749, 4.012, 4.791], [7.452, 7.765, 6.803], [3.663, 6.594, 8.589], [8.357, 3.494, 8.234], [3.338, 3.281, 2.116], [0.003, 1.922, 1.155], [6.209, 7.138, 2.257], [7.767, 4.377, 3.017], [1.791, 6.792, 5.991], [5.267, 4.073, 7.963], [9.519, 5.3, 10.023]]}}, "run_times": ["melt and quench on the learned potential PET-MAD-S 1.6 (with VASP's single points, to correct its pressure), 6 runs (97 to 102 atoms): 5,008 to 11,388 s each on 4 vCPUs (AMD EPYC, Intel Xeon).", "r²SCAN+rVV10 relaxation in VASP, 6 runs (97 to 102 atoms): 470 to 3,718 s each on 16 vCPUs (AMD EPYC, Intel Xeon).", "r²SCAN response to a field in VASP, 4 runs (97 to 102 atoms): 2,946 to 3,666 s each on 16 vCPUs (AMD EPYC).", "r²SCAN+rVV10 force constants in VASP, 4 runs (97 to 102 atoms): 942 to 1,214 s each on 16 vCPUs (AMD EPYC, Intel Xeon).", "r²SCAN+rVV10 elastic constants in VASP, 6 runs (97 to 102 atoms): 1,270 to 5,082 s each on 16 vCPUs (AMD EPYC, Intel Xeon).", "HSE06 levels in VASP, 4 runs (97 to 102 atoms): 301 to 557 s each on 16 vCPUs (AMD EPYC).", "r²SCAN optical spectrum in VASP, 4 runs (97 to 102 atoms): 803 to 1,188 s each on 16 vCPUs (AMD EPYC, Intel Xeon)."]}